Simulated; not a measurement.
{"material": "amorphous SiO₂/largely crystalline HfO₂ with an oxide layer of 50% Li and 50% P", "family": "dipole layers between amorphous silica and largely crystalline hafnia", "design": {"dopant": "Li", "codopant": "P", "share": 50}, "added_cations_1e14_per_cm2": {"Li": 3.63, "P": 3.63}, "method": "Learned potentials made this structure. NEP89 quenched the two films, and PET-MAD relaxed them, and then, with every mass set to 25 u, melted the middle of the stack at 5000 K, held it at 3200 K for 4.5 ps, cooled it to 1400 K in 9 ps and then to 100 K, and relaxed it. r²SCAN at 500 eV (PAW, Γ point, dipole correction) then relaxed it for up to 12 steps, towards 0.12 eV/Å. Atoms tagged 0 stayed where the potentials put them, and those tagged 2 moved as one body. The undoped stacks' and crystalline oxides' values were calculated beforehand in the DFT code, with the same PAW files. A threshold shift is the vacuum step of a blank, which is the same stack with a layer of HfO₂, less this stack's. In trials with P alone, no chain of bonds joined the silica to the hafnia in 3 of 16 cells. The shift of such a cell is that of two separate faces with the oxide between them, and not of a bonded gate stack.", "check_against_measurements": "This method missed its check: for six elements, differences between mean shifts were 0.32 V off, where 0.25 was allowed and predicting no change gives 0.44. That supports a large change's direction, and not its size. The other quantities are unchecked. No measured shift was compared for Li. No measured shift was compared for P.", "limits": "There is no silicon channel, gate metal or fixed charge, and the layer was put at the interface by hand. The potentials have no explicit long-range electrostatics. PET-MAD's energies favour large dipoles more than r²SCAN's do, so it probably exaggerates differences between layers. The slab's free faces can set its gap. The melt's height is fixed by an assumed volume for each oxide, which the added thickness mostly repeats.", "note": "This is one small glass. Its step scatters from glass to glass by 0.6 to 1.2 V, depending on the layer, so only the mean of many is a prediction. A state's shares are as the DFT code divides it among the atoms, and another division would give other shares.", "zero_of_the_shifts": "The blank only adds HfO₂ to HfO₂, which should shift nothing, yet its vacuum step lies 0.26 ± 0.05 V from that of the stack with no layer, for an unknown cause. So the zero of these shifts is unsure by about that much, and those from the blank were mostly more negative than the measured ones.", "threshold_shift_of_all_cells_V": {"mean": -0.717, "standard_error": 0.1, "cells": 127, "mean_from_the_stack_with_no_layer": -0.445}, "r2SCAN": {"vacuum_step_hafnia_less_silica_eV": -1.255, "slab_gap_eV": 4.399, "highest_filled_state_shares": {"Si": 0.0, "O": 0.95, "Hf": 0.01, "P": 0.02, "Li": 0.01}, "lowest_empty_state_shares": {"Si": 0.0, "O": 0.4, "Hf": 0.59, "P": 0.0, "Li": 0.0}, "threshold_shift_V": -0.837, "largest_force_left_eV_per_angstrom": 0.108, "dopants": {"Li": {"effective_coordination_number": 2.98, "oxygen_bond_angstrom": 1.939, "share_of_its_oxygens_on_Si": 0.0, "share_of_its_oxygens_on_Hf": 0.67}, "P": {"effective_coordination_number": 3.82, "oxygen_bond_angstrom": 1.54, "share_of_its_oxygens_on_Si": 0.0, "share_of_its_oxygens_on_Hf": 0.75}}, "Si_O_Si_bridges": 48, "oxygens_on_one_Si": 0, "O_O_bonds": 0}, "structure_from_the_learned_potentials": {"cell_angstrom": [10.5, 10.5, 29.0], "elements": "Si O Si Si Si O O O O Si O O Si O O O O O Si O O Si O O Si Si O Si O Si O O O O Si O O Si O Si O O O Si Si O Si Si Si O Si O O O Si O O O O O O O O Si O O O O O Si O O O Hf Hf Hf Hf Hf Hf O Hf O Hf O O O O O Hf Hf O O O O Hf O O O Hf O O O O O Hf O O O O Hf Hf Hf Hf O O O O O O O O Hf O Hf O O O Hf O O O O Hf O O O O Hf O Hf O O Hf O O O O O P O Li Li O O O Li P O Li P O O O P", "tags": "11110110001110111110001100100110001001000111100100111100011001000011011112122121111121212221122221111212121121221211221111211221112211222222122211111111111111111111", "positions_angstrom": [[9.336, 8.636, 11.81], [8.878, 10.165, 11.897], [6.586, 7.649, 11.944], [2.28, 7.259, 9.516], [8.864, 7.868, 6.404], [10.147, 2.047, 11.89], [1.671, 5.971, 10.31], [5.533, 2.681, 6.741], [7.373, 4.471, 6.101], [2.384, 2.802, 8.957], [3.029, 9.436, 12.813], [9.293, 3.952, 10.392], [5.097, 4.9, 11.752], [10.433, 10.126, 8.632], [4.431, 10.016, 10.54], [8.739, 1.23, 9.828], [9.351, 8.046, 10.284], [3.254, 1.704, 9.748], [8.054, 7.461, 9.472], [9.747, 3.645, 5.452], [7.304, 3.575, 8.545], [9.928, 2.061, 5.832], [5.954, 6.182, 12.283], [0.334, 8.65, 12.414], [4.35, 5.27, 8.861], [6.373, 3.944, 7.252], [2.309, 8.412, 10.639], [0.784, 9.171, 7.62], [3.167, 4.187, 8.742], [2.019, 5.512, 11.849], [0.892, 4.376, 12.115], [6.188, 0.344, 5.722], [8.029, 0.079, 7.568], [1.421, 7.861, 8.305], [0.135, 3.37, 11.087], [2.064, 2.247, 7.493], [4.922, 0.519, 8.075], [5.964, 1.974, 11.92], [10.311, 8.581, 6.483], [8.949, 4.845, 6.234], [3.718, 6.763, 8.941], [2.06, 6.845, 12.78], [8.115, 7.812, 12.576], [8.529, 4.501, 9.096], [4.608, 0.839, 9.625], [1.906, 10.106, 6.937], [2.13, 1.106, 6.36], [8.835, 1.193, 11.451], [5.07, 1.144, 6.575], [5.334, 5.141, 7.592], [4.487, 9.892, 12.167], [5.574, 8.751, 12.555], [5.766, 1.736, 10.322], [7.916, 5.878, 9.629], [7.746, 10.481, 5.962], [3.649, 1.097, 5.777], [9.071, 6.394, 5.729], [5.245, 4.923, 10.149], [5.627, 3.497, 12.355], [9.815, 1.931, 7.461], [0.899, 1.515, 5.362], [5.02, 0.859, 12.688], [9.45, 4.824, 7.791], [9.256, 0.728, 8.4], [8.181, 7.773, 7.889], [7.981, 8.925, 5.522], [3.504, 4.907, 12.052], [7.544, 1.806, 12.202], [8.751, 1.072, 5.245], [1.92, 8.372, 12.217], [6.759, 7.974, 10.334], [1.075, 3.0, 9.841], [1.88, 6.198, 20.051], [7.053, 9.135, 23.326], [5.283, 7.527, 18.411], [8.803, 6.551, 22.227], [5.3, 1.299, 22.224], [3.454, 4.744, 19.634], [5.3, 6.548, 22.228], [8.291, 7.344, 16.277], [7.019, 4.842, 19.692], [7.165, 0.84, 17.993], [8.758, 2.413, 18.398], [1.524, 5.488, 16.746], [1.799, 10.43, 23.695], [8.875, 3.804, 19.886], [0.056, 5.142, 21.748], [1.641, 3.692, 19.454], [0.052, 9.138, 23.327], [1.8, 6.549, 22.231], [0.048, 10.392, 21.743], [3.672, 6.072, 18.106], [3.672, 0.825, 18.117], [3.549, 10.387, 21.74], [0.052, 3.885, 23.329], [7.052, 2.412, 21.937], [1.799, 2.736, 23.752], [5.417, 6.291, 20.049], [8.763, 7.666, 18.405], [1.874, 0.94, 20.054], [8.665, 1.074, 20.06], [8.802, 7.986, 23.754], [1.526, 0.23, 16.765], [5.3, 10.428, 23.697], [7.012, 10.089, 19.691], [0.052, 7.668, 21.937], [0.02, 1.453, 18.402], [5.222, 3.75, 19.951], [8.799, 10.428, 23.701], [3.446, 9.983, 19.628], [8.802, 1.3, 22.226], [3.552, 9.135, 23.325], [0.029, 10.293, 19.612], [1.801, 7.989, 23.755], [5.419, 1.04, 20.057], [6.969, 3.423, 18.236], [7.053, 10.385, 21.741], [3.55, 7.661, 21.939], [5.213, 8.996, 19.94], [8.675, 6.323, 20.068], [3.651, 8.627, 17.957], [5.284, 2.281, 18.427], [0.051, 2.42, 21.934], [1.962, 2.026, 18.096], [8.869, 9.053, 19.898], [7.052, 7.662, 21.938], [8.798, 5.178, 23.698], [1.962, 7.274, 18.075], [6.97, 8.669, 18.236], [1.405, 8.318, 16.408], [5.301, 2.736, 23.751], [3.547, 5.135, 21.745], [0.035, 5.044, 19.611], [3.65, 3.378, 17.983], [7.049, 5.136, 21.743], [3.55, 2.412, 21.937], [5.299, 5.177, 23.701], [3.55, 3.884, 23.328], [8.803, 2.736, 23.754], [1.798, 1.301, 22.223], [10.172, 9.768, 15.218], [5.302, 7.987, 23.751], [7.051, 3.884, 23.326], [1.801, 5.179, 23.708], [7.182, 5.12, 15.56], [1.449, 3.074, 16.418], [0.022, 6.698, 18.395], [7.122, 10.368, 15.565], [0.52, 9.599, 16.419], [7.191, 6.087, 17.993], [8.456, 3.816, 15.198], [8.412, 9.069, 15.197], [8.273, 2.079, 16.267], [10.204, 4.48, 15.198], [5.726, 7.074, 16.349], [3.278, 4.714, 16.626], [0.537, 4.338, 16.41], [10.069, 4.112, 17.687], [3.319, 10.003, 16.603], [7.089, 6.36, 16.357], [10.053, 9.372, 17.698], [5.704, 1.845, 16.356], [1.637, 8.939, 19.437], [7.056, 1.113, 16.357]]}, "structure_after_r2SCAN": {"cell_angstrom": [10.5, 10.5, 29.0], "elements": "Si O Si Si Si O O O O Si O O Si O O O O O Si O O Si O O Si Si O Si O Si O O O O Si O O Si O Si O O O Si Si O Si Si Si O Si O O O Si O O O O O O O O Si O O O O O Si O O O Hf Hf Hf Hf Hf Hf O Hf O Hf O O O O O Hf Hf O O O O Hf O O O Hf O O O O O Hf O O O O Hf Hf Hf Hf O O O O O O O O Hf O Hf O O O Hf O O O O Hf O O O O Hf O Hf O O Hf O O O O O P O Li Li O O O Li P O Li P O O O P", "tags": "11110110001110111110001100100110001001000111100100111100011001000011011112122121111121212221122221111212121121221211221111211221112211222222122211111111111111111111", "positions_angstrom": [[9.318, 8.683, 11.828], [8.817, 10.194, 11.818], [6.569, 7.686, 11.889], [2.284, 7.263, 9.51], [8.864, 7.868, 6.404], [10.145, 2.058, 11.878], [1.66, 5.988, 10.31], [5.533, 2.681, 6.741], [7.373, 4.471, 6.101], [2.384, 2.802, 8.957], [3.023, 9.474, 12.797], [9.308, 3.986, 10.393], [5.084, 4.939, 11.759], [10.433, 10.126, 8.632], [4.458, 10.025, 10.528], [8.736, 1.281, 9.806], [9.346, 8.038, 10.313], [3.232, 1.686, 9.746], [8.063, 7.467, 9.472], [9.747, 3.645, 5.452], [7.304, 3.575, 8.545], [9.928, 2.061, 5.832], [5.931, 6.236, 12.25], [0.338, 8.746, 12.377], [4.35, 5.27, 8.861], [6.373, 3.944, 7.252], [2.34, 8.419, 10.627], [0.784, 9.171, 7.62], [3.167, 4.187, 8.742], [2.003, 5.546, 11.849], [0.904, 4.388, 12.13], [6.188, 0.344, 5.722], [8.029, 0.079, 7.568], [1.421, 7.861, 8.305], [0.137, 3.389, 11.095], [2.064, 2.247, 7.493], [4.922, 0.519, 8.075], [5.949, 2.022, 11.879], [10.311, 8.581, 6.483], [8.949, 4.845, 6.234], [3.718, 6.763, 8.941], [2.011, 6.891, 12.766], [8.072, 7.862, 12.568], [8.525, 4.509, 9.096], [4.605, 0.853, 9.618], [1.906, 10.106, 6.937], [2.13, 1.106, 6.36], [8.82, 1.233, 11.43], [5.07, 1.144, 6.575], [5.334, 5.141, 7.592], [4.488, 9.933, 12.159], [5.579, 8.792, 12.531], [5.747, 1.792, 10.285], [7.902, 5.886, 9.623], [7.746, 10.481, 5.962], [3.649, 1.097, 5.777], [9.071, 6.394, 5.729], [5.23, 4.928, 10.158], [5.624, 3.536, 12.359], [9.815, 1.931, 7.461], [0.899, 1.515, 5.362], [4.996, 0.918, 12.637], [9.45, 4.824, 7.791], [9.256, 0.728, 8.4], [8.181, 7.773, 7.889], [7.981, 8.925, 5.522], [3.494, 4.965, 12.073], [7.529, 1.863, 12.171], [8.751, 1.072, 5.245], [1.91, 8.416, 12.191], [6.748, 8.004, 10.289], [1.084, 3.021, 9.851], [0.968, 6.025, 19.535], [6.14, 8.954, 22.811], [4.367, 7.372, 17.914], [7.89, 6.37, 21.712], [4.387, 1.119, 21.709], [2.528, 4.569, 19.117], [4.388, 6.368, 21.713], [7.362, 7.19, 15.764], [6.106, 4.673, 19.182], [6.295, 0.673, 17.487], [7.856, 2.255, 17.891], [0.634, 5.285, 16.262], [0.886, 10.249, 23.18], [7.972, 3.636, 19.38], [-0.857, 4.962, 21.233], [0.718, 3.523, 18.936], [-0.861, 8.957, 22.812], [0.888, 6.369, 21.716], [-0.865, 10.211, 21.228], [2.768, 5.907, 17.601], [2.769, 0.658, 17.6], [2.636, 10.206, 21.225], [-0.861, 3.705, 22.814], [6.14, 2.232, 21.422], [0.886, 2.555, 23.237], [4.515, 6.126, 19.542], [7.853, 7.498, 17.888], [0.968, 0.773, 19.535], [7.756, 0.904, 19.554], [7.89, 7.806, 23.239], [0.64, 0.039, 16.272], [4.388, 10.247, 23.182], [6.109, 9.923, 19.182], [-0.86, 7.487, 21.421], [-0.89, 1.282, 17.888], [4.292, 3.583, 19.432], [7.886, 10.248, 23.186], [2.529, 9.82, 19.112], [7.89, 1.119, 21.711], [2.639, 8.955, 22.81], [-0.885, 10.125, 19.094], [0.888, 7.809, 23.24], [4.518, 0.874, 19.538], [6.058, 3.254, 17.747], [6.14, 10.205, 21.226], [2.638, 7.481, 21.424], [4.292, 8.834, 19.431], [7.754, 6.154, 19.549], [2.728, 8.461, 17.451], [4.367, 2.12, 17.91], [-0.862, 2.239, 21.419], [1.049, 1.851, 17.559], [7.972, 8.883, 19.377], [6.139, 7.482, 21.422], [7.885, 4.997, 23.183], [1.049, 7.1, 17.558], [6.058, 8.503, 17.747], [0.496, 8.134, 15.884], [4.388, 2.555, 23.236], [2.635, 4.954, 21.23], [-0.884, 4.876, 19.092], [2.728, 3.213, 17.453], [6.136, 4.956, 21.228], [2.638, 2.232, 21.422], [4.386, 4.996, 23.186], [2.637, 3.703, 22.813], [7.89, 2.556, 23.239], [0.886, 1.121, 21.708], [9.304, 9.622, 14.696], [4.389, 7.806, 23.236], [6.139, 3.703, 22.811], [0.888, 4.998, 23.192], [6.242, 4.972, 15.052], [0.484, 2.875, 15.895], [-0.889, 6.534, 17.882], [6.288, 10.21, 15.076], [-0.374, 9.422, 15.91], [6.273, 5.92, 17.48], [7.54, 3.683, 14.658], [7.561, 8.894, 14.632], [7.37, 1.953, 15.762], [9.298, 4.358, 14.684], [4.801, 6.925, 15.846], [2.432, 4.605, 16.147], [-0.382, 4.165, 15.897], [9.142, 3.958, 17.171], [2.429, 9.839, 16.124], [6.161, 6.21, 15.852], [9.149, 9.201, 17.173], [4.816, 1.658, 15.856], [0.718, 8.772, 18.93], [6.182, 0.954, 15.861]]}, "run_times": ["melt and quench of 2 cells with the learned potential PET-MAD, 64 runs (164 atoms): 2,331 to 5,961 s each on 4 vCPUs (AMD EPYC, Intel Xeon).", "r²SCAN relaxation, 128 runs (164 atoms): 110 to 1,378 s each on 16 vCPUs (AMD EPYC, Intel Xeon).", "HSE06 single point, 4 runs (164 atoms): 411 to 694 s each on 16 vCPUs (AMD EPYC, Intel Xeon)."]}